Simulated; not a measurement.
{"fragment": "NH3", "formula": "H3N", "covered_by": "tmm*, 2 in the cell, or 2.0 a nm²", "abbreviations": {"tmm": "trimethylenemethane, C4H6"}, "face": "Ru(0001)", "about": "Part of a network of reactions for the thermal atomic layer deposition of Ru on itself. The slab was cut from the crystal at rev-vdW-DF2's lattice (a = 2.711, c = 4.276 Å), and is 6.4 Å thick, with its lowest 50% of atoms held. In rev-vdW-DF2's tests of this slab with Cl, CO and an adatom, a finer k-mesh than the energies' moved an energy of adsorption by up to 0.01 eV (0.5%), a wider cell (where the site was the same) by 0.01 eV (0.6%), and more held layers by 0.07 eV (3.3%), where the percentages are of those energies' mean size.", "method": "Plane-wave PAW DFT in our DFT code. rev-vdW-DF2 made the structures and vibrations, from starts that learned potentials proposed, and r²SCAN+rVV10, optB88-vdW and RPBE are single points on those structures. optB88-vdW is close kin to rev-vdW-DF2, so their agreement shows little. RPBE has no dispersion, so it binds large fragments too weakly, to the slab and to each other. A star marks what is adsorbed. Energies are electronic, with no zero-point energy unless they say so. PET-MAD ran with D3 dispersion. The slab is Ru64, with its lowest 32 atoms held, in a cell of 1.02 nm² by 22.5 Å, with a dipole correction. Its k-mesh is 2×2 shifted for structures and 3×3 shifted for energies, which are extrapolated from a Gaussian smearing of 0.2 eV. Each energy had a search for lower electronic states. rev-vdW-DF2's also tested for a magnet, and the other methods have spin only where it found one. In a bond or a structure the slab's atoms are marked (s) and the layer's (l), and z is from the slab's highest atom under the layer alone. Atoms count as bonded within 1.22 times the sum of their covalent radii plus 0.1 Å, and hollows of different stacking aren't told apart. Wavenumbers are with the slab held still, so by the reduced mass the stretch of a bond to one of its atoms is too low, by up to about half where that atom is much the lighter. The layer is held still too, so the stretch of a heavy atom's bond to one of its light atoms can be several times too low. The layer's copies are spectators, and whatever the equation names is added to them. Every structure has that same count, which stay whole on the slab but are arranged anew, and its energy is taken against the layer alone, as its own search arranged it, which needn't be the lowest way. What is added can squeeze the spectators into the rest of a small cell, which can cost more than on a wide face at this coverage. Only a metal atom that is added, bare or in a complex, may bond to spectators, and not if one of its ligands is their like. Any other bond to one counts as another species, and so as another step. Whether such a layer would form, or last at a process's temperature, isn't tested here.", "the_layer_alone_in_rev-vdW-DF2": {"copies_by_their_bonds": {"C to 1 Ru (×3)": 2}}, "known_errors": ["Against 9 binding energies of H, O and small molecules on Ru, Rh and Ir, derived from measurements, the mean absolute error was 0.33 eV (29% of the mean size) in rev-vdW-DF2, 0.49 (43%) in r²SCAN+rVV10, 0.33 (29%) in optB88-vdW and 0.29 (25%) in RPBE. In rev-vdW-DF2, all of them were too strong. RPBE's error is mostly that of NH₃ and two alkanes, which it binds too weakly or not at all. In rev-vdW-DF2, 7 differences between them of over 0.2 eV (0.61 on average) were 25% off, and 100% had the right sign. So rev-vdW-DF2 missed our pass mark (0.2 eV and 25%, with differences under 50% off and 85% right in sign). Trends between faces are barely tested. No measured case had a halogen, a precursor or a large ligand, or was on Mo or a compound.", "That check is of clean faces. Among spectators only two values were checked, water's binding among O on Ru and CO's barrier to burning among O on Rh (with 0.44 of a layer, against the measured 0.5), and the mean absolute error was 0.18 eV (20% of the mean size) in rev-vdW-DF2, 0.33 (37%) in r²SCAN+rVV10, 0.18 (21%) in optB88-vdW and 0.27 (30%) in RPBE. These are too few for a pass.", "A lower arrangement may exist. A fragment that is no step's reactant has seldom had such a start.", "Of 161 random states and tops on covered faces, a search twice as long from another seed found one lower by over 0.1 eV for 29 (18%), by 1.12 eV at most, and only a higher one for 25. It found one for 1 of the 2 that had none.", "In 14 random cases with no spin in the narrower cells, VASP's r²SCAN+rVV10 gave the saddles' heights over their two ends within 0.008 eV of this program's on average (1.0% of their mean size), and 0.04 eV at worst."], "search": "The learned potential PET-MAD relaxed 72 starts, and then 32 changes to the lowest. Another learned potential relaxed the lowest again. DFT relaxed 3 of the proposed structures.", "reaction": "NH3(g) → NH3*", "its_energy_eV": {"covered": {"rev-vdW-DF2": -0.87, "r²SCAN+rVV10": -0.92, "optB88-vdW": -0.88, "RPBE": -0.32, "range": "0.60 eV, 80% of their mean size (0.05 eV without RPBE)", "signs": "agree"}, "clean": {"rev-vdW-DF2": -1.19, "r²SCAN+rVV10": -1.3, "optB88-vdW": -1.17, "RPBE": -0.64}}, "rise_from_the_clean_face_eV": {"rev-vdW-DF2": 0.32, "r²SCAN+rVV10": 0.38, "optB88-vdW": 0.29, "RPBE": 0.32, "range": "0.09 eV, 27% of their mean size (0.09 eV without RPBE)", "signs": "agree"}, "in_rev-vdW-DF2": {"bonded": "N to 1 Ru", "bonded_on_the_clean_face": "N to 1 Ru", "bonds_to_the_slab_Å": {"N1–Ru(s)": [2.21]}, "own_bonds_Å": {"N1–H2": 1.03, "N1–H3": 1.03, "N1–H4": 1.03}, "bader_charge_e": 0.1, "bader_charges_e": {"N1": -1.01, "H2": 0.37, "H3": 0.37, "H4": 0.37}, "work_function_eV": {"the_layer_alone": 4.29, "with_it": 3.75}, "wavenumbers_cm-1": "95 117 118 333 559 562 1109 1567 1568 3286 3415 3417", "to_the_nearest_spectators_Å": ["H3–H(l) 3.80", "H2–C(l) 3.87"], "structure_Å": "N1 0.00 0.00 2.23; H2 0.80 -0.54 2.58; H3 -0.87 -0.42 2.58; H4 0.07 0.96 2.58; Ru(s) 0.00 0.00 0.02; H(l) -4.20 1.39 2.57; C(l) 4.16 -2.40 2.16"}, "run_times": ["a search for a fragment's layers with the learned potential PET-MAD (124 atoms): 1,843 s on 16 vCPUs (AMD EPYC).", "anneals by molecular dynamics, and relaxations with a learned potential, and not DFT (84 atoms): 95 s on one shared H100.", "relaxations with a learned potential, and not DFT, 2 runs (84 to 88 atoms): 1 to 2 s each on one shared H100.", "rev-vdW-DF2 relaxation of a slab in our DFT code, 7 runs (84 to 88 atoms): 69 to 377 s each on 16 vCPUs (AMD EPYC, Intel Xeon).", "rev-vdW-DF2 single point on a slab in our DFT code, with a search for lower electronic states, 4 runs (84 to 88 atoms): 44 to 1,324 s each on 16 vCPUs (AMD EPYC, Intel Xeon).", "a search for a fragment's poses with the learned potential PET-MAD (68 atoms): 71 s on 16 vCPUs (AMD EPYC).", "a search for a fragment's poses among spectators with the learned potential PET-MAD (88 atoms): 295 s on 16 vCPUs (AMD EPYC).", "r²SCAN+rVV10 single point on a slab in our DFT code, with a search for lower electronic states, 2 runs (84 to 88 atoms): 140 to 292 s each on 16 vCPUs (AMD EPYC).", "optB88-vdW single point on a slab in our DFT code, with a search for lower electronic states, 2 runs (84 to 88 atoms): 50 to 145 s each on 16 vCPUs (AMD EPYC, Intel Xeon).", "RPBE single point on a slab in our DFT code, with a search for lower electronic states, 2 runs (84 to 88 atoms): 38 to 44 s each on 16 vCPUs (AMD EPYC).", "rev-vdW-DF2 force constants of an adsorbate by finite differences in our DFT code (88 atoms): 386 s on 16 vCPUs (AMD EPYC)."]}